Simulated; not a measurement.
{"material": "amorphous Si₆₉Ti₁₃B₁₁Al₇ oxide", "nominal_atomic_percent": {"Al": 2.41, "B": 3.78, "O": 65.64, "Si": 23.71, "Ti": 4.47}, "how_its_cells_were_made": "The learned potential PET-MAD-S 1.6 cooled 6 melts of about 100 atoms (starting temperature 4100 to 4500 K) at 110 to 120 K/ps, with its pressure corrected to DFT's, to 45% of their starting temperature, and then to 300 K in a few ps. VASP, in r²SCAN+rVV10 without spin, then relaxed each glass's atoms and volume at 0 K. Springs kept the hot anions from pairing. So fast a quench leaves more disorder than a real glass has, and the composition may really crystallise or unmix.", "cell": "Number 2 of 6. One cell's values scatter about the glass's.", "atoms_in_the_cell": {"Al": 3, "B": 3, "O": 65, "Si": 24, "Ti": 4}, "structure": {"method": "A learned potential's quench, last relaxed in r²SCAN+rVV10 by our DFT code.", "cubic_cell_side_angstrom": 11.42, "positions_angstrom": {"Al": [[0.36, 11.16, 9.15], [1.96, 4.41, 9.74], [9.63, 1.85, 8.08]], "B": [[6.57, 0.82, 4.63], [0.75, 9.24, 7.18], [4.43, 3.82, 1.43]], "O": [[10.42, 7.67, 1.89], [0.83, 3.31, 5.73], [1.6, 4.19, 8.12], [1.33, 0.72, 8.1], [7.89, 2.05, 0.16], [7.65, 0.6, 5.41], [5.7, 3.35, 1.67], [10.19, 11.15, 4.02], [3.66, 8.32, 4.06], [1.73, 0.87, 1.54], [8.18, 7.59, 0.18], [9.69, 1.06, 1.83], [8.27, 4.9, 6.87], [5.85, 0.36, 0.82], [6.82, 8.47, 7.3], [11.33, 6.68, 4.21], [6.81, 5.06, 3.36], [0.94, 11.21, 10.74], [6.17, 3.93, 9.44], [2.14, 2.54, 3.54], [4.04, 7.92, 1.48], [9.19, 7.36, 7.7], [8.98, 9.48, 6.06], [10.07, 0.88, 6.71], [3.52, 4.89, 10.13], [10.07, 0.47, 9.32], [3.41, 2.72, 5.89], [8.01, 2.27, 8.43], [2.21, 9.69, 1.02], [6.66, 0.62, 3.28], [8.01, 5.72, 9.62], [3.74, 0.37, 7.03], [0.29, 8.13, 6.48], [3.37, 2.97, 1.29], [8.25, 3.19, 2.43], [5.2, 9.98, 2.64], [7.82, 11.07, 10.68], [5.38, 1.2, 5.14], [1.84, 9.91, 6.67], [5.93, 6.04, 7.89], [9.97, 9.64, 10.77], [2.15, 6.53, 5.53], [5.49, 2.36, 7.49], [6.73, 6.66, 5.45], [8.78, 10.0, 2.02], [9.99, 5.71, 11.17], [8.54, 9.84, 8.55], [5.99, 1.4, 9.88], [4.06, 0.87, 2.72], [11.41, 5.26, 1.94], [6.04, 7.55, 3.1], [0.13, 9.64, 8.3], [1.56, 7.39, 2.24], [10.48, 3.47, 7.89], [0.81, 4.4, 10.95], [4.43, 7.57, 6.44], [11.28, 10.44, 1.69], [7.57, 5.09, 0.77], [11.28, 5.57, 6.66], [10.2, 3.26, 0.63], [1.68, 0.81, 5.47], [2.47, 7.25, 11.15], [5.67, 6.42, 10.47], [4.47, 5.89, 4.42], [4.25, 5.17, 1.32]], "Si": [[6.36, 5.51, 9.32], [2.14, 0.08, 6.86], [9.02, 2.37, 1.26], [0.39, 4.03, 7.09], [10.99, 4.65, 0.49], [5.98, 7.21, 6.78], [2.45, 8.11, 1.1], [5.43, 0.13, 2.35], [8.43, 8.75, 7.38], [1.18, 10.93, 0.85], [8.41, 6.05, 11.21], [4.75, 8.48, 2.84], [6.03, 6.25, 4.07], [4.53, 1.66, 6.43], [0.12, 6.75, 2.59], [2.82, 1.79, 2.27], [9.97, 11.04, 2.45], [3.61, 7.09, 5.13], [6.47, 2.49, 8.76], [9.09, 10.62, 9.82], [6.86, 0.87, 11.12], [0.55, 6.78, 5.69], [2.02, 2.35, 5.14], [7.05, 4.2, 2.04]], "Ti": [[4.02, 6.16, 11.25], [9.26, 11.22, 5.58], [9.41, 8.76, 0.87], [9.35, 5.53, 7.86]]}}, "density": {"method": "The volume that VASP's r²SCAN+rVV10 gave after the learned potential's quench.", "known_error": "It was 4% from the measured density (root mean square) in 45 oxide glasses and dense films.", "g_per_cm3": 2.25}, "thermal_conductivity": {"method": "Calculated by the harmonic theory of Allen and Feldman, in r²SCAN+rVV10 without spin, by our plane-wave PAW DFT code. That relaxed the cell's atoms again at its volume, to 0.003 eV/Å, and found its force constants by perturbation theory, at 500 eV and Γ. They were interpolated to 4×4×4 wavevectors, with the long-ranged forces of the Born charges. A mode's diffusivity sums its couplings to the others by the heat flux, and we gave that sum's delta function a Gaussian's standard deviation of 1.5 meV, which is four spacings of the lower half of the modes. The modes have Bose–Einstein statistics, and the structure is frozen at every temperature. Anharmonicity, the long free paths of sound waves, any electrons' heat and a film's interfaces are left out.", "known_error": "It usually reads low, and it failed its check on films. For about 55 bulk oxide glasses at room temperature, it gave a median 0.8 of the measured value, and 0.65 to 1.1 for eight in ten. About a quarter of those were measured as diffusivities, which we multiplied by our own heat capacities. For 19 oxide and nitride films the median was 0.8 too, but that range was 0.5 to 1.6, and it predicted the changes between one laboratory's films no better than assuming none. In–Zn and In–Ga–Zn oxides read 0.45 to 0.75, and no oxide of Hf or Zr could be checked. Other temperatures are nearly unchecked, and the cold values can be much lower still, as Si₃N₄'s was at 100 K.", "at_300_k_w_per_m_k": 0.841, "along_x_y_and_z_at_300_k_w_per_m_k": [0.767, 0.858, 0.9], "by_temperature_w_per_m_k": {"100 K": 0.44, "150 K": 0.597, "200 K": 0.705, "250 K": 0.783, "300 K": 0.841, "400 K": 0.921, "500 K": 0.971, "600 K": 1.0}}, "dielectric_response": {"method": "Perturbation theory in r²SCAN+rVV10 by our DFT code, on a shifted 2×2×2 mesh, with the ions' part from the harmonic modes at Γ. One soft mode can dominate that part in a cell.", "known_error": "These weren't themselves checked against measurements. In 356 oxide cells both constants were a median 2% above those of a method in VASP, whose static constant erred by about 25% against measured oxides. That one was 1.6 to 1.8 times too high for five of nine films with much La or Zr, and only 0.4 to 0.6 of the four highest measured constants, those of Nb₂O₅, SrTa₂O₆, LaLuO₃ and a bismuth borate.", "electronic_dielectric_constant": 2.3, "static_dielectric_constant": 4.44, "mean_born_charges_e": {"Al": 2.76, "B": 2.28, "O": -1.67, "Si": 3.3, "Ti": 3.51}}, "run_times": ["r²SCAN+rVV10 relaxation, perturbation theory with a field and Allen–Feldman sums in our DFT code (99 atoms): 418 s on 16 vCPUs (AMD EPYC)."]}